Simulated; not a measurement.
{"formula": "Sc6AuBi2", "space_group": "P-62m", "property": "a calculation that gave no result", "of": {"calculation": "magnetocrystalline anisotropy", "settings": {"functional": "r2SCAN", "self-consistent": false}}, "method": {"name": "magnetocrystalline anisotropy, for the crystal as relaxed in r²SCAN", "program": "dft"}, "notes": ["The remaining notes are on the crystal's structure and ground state.", "r²SCAN can give a metal moments that are too large, or that the real one lacks, and can choose the wrong order."], "structure": {"cell": {"a": 7.815, "c": 4.066}, "sites": [["Sc", "3f", 0.3981, 0, 0], ["Sc", "3g", 0.7588, 0, 0.5], ["Au", "1a", 0, 0, 0], ["Bi", "2d", "1/3", "2/3", 0.5]], "relaxed_in": "r²SCAN", "starting_structure": "a calculated one from the Alexandria database"}, "ground_state": {"method": "r²SCAN", "program": "dft", "energy_above_hull_meV_per_atom": 29, "magnetic_order": "ferromagnetic"}, "notes_on_the_results": {"notes": ["The anisotropy is not settled, since the spins' response to spin–orbit coupling could not be solved."]}, "run_times": {"this_calculation": ["r²SCAN single point with force-theorem magnetic anisotropy, stopped by an error (9 atoms, 225 k-points, spin-polarised): 46 s on 16 vCPUs (AMD EPYC)."]}}